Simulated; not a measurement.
{"film": "Al3Ti", "face": "Al₃Ti(110)", "precursor": "TiBr4", "co_reactants": ["Al(CH3CH(CH2)CH3)3"], "abbreviations": {"CH3CH(CH2)CH3": "isobutyl, C4H9"}, "about": "A calculated cycle of thermal atomic layer deposition (ALD), in growth on one face of the film itself, so it says nothing of nucleation on another material. Its values are calculated, and use a measurement only where they say so. The precursor and the process may never have been tried, and volatility wasn't calculated. * marks an adsorbed species, (g) a gas and (s) a solid. Formulas show which atoms are joined, and no multiple bonds.", "caveat": "In rev-vdW-DF2's tests of this slab with Cl, CO and an adatom, a finer k-mesh than the energies' moved an energy of adsorption by up to 0.03 eV (1.9%), a wider cell (where the site was the same) by 0.007 eV (0.5%), and more held layers by 0.07 eV (4.5%), where the percentages are of those energies' mean size.", "series": ["Thermal ALD on Al₃Ti(110) with Al(CH3CH(CH2)CH3)3, in which the metal's precursor changes", "Thermal ALD on Al₃Ti(110) from TiBr4, in which the co-reactant changes", "Thermal ALD from TiBr4 and Al(CH3CH(CH2)CH3)3, in which the film or its face changes"], "conditions": "TiBr4 at 10 Pa for 2 s, then Al(CH3CH(CH2)CH3)3 at 100 Pa for 10 s, each followed by 5 s in vacuum.", "method": {"slab": "The slab was cut from the crystal at rev-vdW-DF2's lattice (a = 3.833, c = 8.610 Å), and is 8.1 Å thick, with its lowest 57% of atoms held and Al outermost. In rev-vdW-DF2 it had the lowest surface energy of 23 endings of 9 low-index faces that aren't polar, each in its smallest cell, at chemical potentials midway between those of the film's equilibria with its two neighbouring solids.", "dft": "Plane-wave PAW DFT in our DFT code. Each adsorbed fragment and each step was calculated alone on a slab about 11 to 14 Å wide. Learned potentials proposed poses and paths, and rev-vdW-DF2 gave the structures and the adsorbates' harmonic vibrations. r²SCAN+rVV10, optB88-vdW and RPBE are single points on those. optB88-vdW is close kin to rev-vdW-DF2, so their agreement shows little. RPBE has no dispersion, and can leave a molecule unbound on those structures, which acts as a false barrier to its landing, so its kinetics means little for bulky precursors.", "network": "The steps were listed by rule: the loss of each ligand, the scissions of small fragments, chosen transfers of H and of ligands, and the ways to volatile products. A step outside that list may be faster. A metal complex or silane that any of our cycles doses is taken only in the pose in which it lands, even where a step makes it on the face. Some have a form that is lower by 0.2 to about 2 eV, so such a step can be far too slow. A larger ligand breaks down only by the one or two routes that a rough search with the learned potential PET-MAD found easiest, and takes H in one order. That choice matters: for one Ru precursor, adding other cycles' carbon fragments cut the growth 7 to 600 times, and the precursor's own deposition thousands of times. The co-reactant by itself runs on all this cycle's steps, which depend on the precursor's ligands, so its own deposit, and whether growth counts as self-limited, can differ greatly between cycles on one face.", "rates": "Harmonic transition-state theory, on the adsorbates' own modes less a saddle's lowest, with those under 50 cm⁻¹ raised to that, and ideal gases with their full entropy. There's no tunnelling, and equivalent paths count once. Diffusion and a molecule's landing in its adsorbed state are assumed to have no barrier. An atom joins or leaves a solid, with no barrier, as a bare adatom. On a flat face a lone one usually lies well above the solid, so the last ligand may leave more easily at a real step or island. A metal atom can also do so with one of the face's O, as at a kink, and in a further run with one halogen. Either can give etching, which may or may not be real. Where DFT's layers of a compound film's own elements, or of Al or Zn, gather into islands, atoms also pass straight between those and the solids, which can speed etching as well as growth, though a step's values are a lone adatom's. Other atoms first have to leave theirs.", "simulation": "Our own mean-field rate equations, with 15 sites a nm² and nothing fitted to measurements, ran from the clean face for up to 100 cycles. Residues can go on building up for thousands, so even a growth that isn't marked as still changing may later fall, or stop. By-products never return, one with a metal, Si or B but no C or H leaves no faster than its vapour pressure in that functional allows (where it isn't also a reactant, and the calculated solids and 100 Pa of O2 can make it up; RPBE's is often many powers of ten above the others', and can give false etching), and the face keeps its structure. In a cycle, residues stay on top and block the face, and a solid that their chemical potentials favour is only noted. The precursor was also run by itself, on the steps that all its cycles on this face share, and once more with its metal's carbides, nitrides, oxides and phosphides free to grow and one atomic layer of the film within reach. Any carbon of its own can also become graphite, with no barrier, in a third such run, and in no other. In those three its own O, and its N except on a nitride, are crowded as its other fragments are. No other solid has a surface of its own, so the model can miss the growth of an oxide that ends a real window. The cycles ended sooner only where they repeated exactly, or were very slow to integrate. Any others are marked as still changing if their deposit varied by over 5% plus 0.005 atoms a nm² in the last 30, unless they swing. A swing's mean can depend on the time steps. The metal and each calculated compound of the film's two elements can grow, with no barrier to nucleation or to mixing, though a bare metal atom reaches a compound only through its pure solid, and one atomic layer of the earlier film can react in each cycle, or in the whole of a reactant's run by itself. Many windows rest on that depth. Bare foreign adatoms that are under 1e-20 a site name no solid, unless the face also holds islands of them, or bare carbon chains.", "crowding": "A fragment's binding weakens as in DFT's layers of it, or of one with the same two or more atoms other than H, and steeply beyond the densest, which a small cell can make too sharp for a large ligand. Any other, and NH3, is raised by the layer's spreading pressure times its van der Waals footprint, and if it's volatile by at most its binding. Any attraction in DFT's layers is left out, unless single atoms gather into islands. A gas with a calculated vapour pressure counts as volatile above 1e-4 Pa, a sharp switch that can itself start or stop the growth. Only this cycle's own layers lend their curves, so another cycle on this face may crowd the same fragment differently. A molecule that may lie on top of the layer takes almost no room, so one that evaporates slowly can pile up past a layer. A metal complex's saddle is raised as its reactants are, and any other by the mean of its two sides. There are no hydrogen bonds between unlike species, so NH3 and H2O are hindered too much. In 5678 of our rev-vdW-DF2 calculations of a fragment or a saddle in a layer of another, made after this rule was chosen, the mean rise was 0.52 eV, and 0.80 eV by this rule, whose mean error was 0.50 eV (77% of the rises' mean size). 40% of those layers were of O, CO, Cl or F, and 75% on pure metals. A full layer can jam, since a step's products need their whole size in it, which can give a false lack of growth. Growth can be very sensitive to those sizes: making one residue 7% smaller cut one cycle's a hundredfold, and giving fragments that differ only in H their own sizes, in place of one, moved some onsets by over 200 K, in several functionals alike. The model also assumes that H crowds only H, that bare metal atoms crowd only each other, that a co-reactant's own O, N, halogen, Si, B, Al or Zn species crowd only each other (but for O beside a halide or oxide precursor), and that all the rest crowd each other. In DFT's layers those groups do crowd each other. The assumption stands in for a real layer's defects and for reactions on top of it, so the groups' amounts can add up to more than a real face holds. One further run has a single group. Where a layer was calculated in two cells, and its lone fragment binds more strongly in the wider one than in the narrower, that gain is left out, as is any smaller repulsion."}, "checks_against_measurements": ["This model missed our pass mark against published processes (70% of each outcome right, and temperatures within 50 K, better than guessing their median and 75% in order). So did an earlier version, whose cases guided its changes. It ran at its own doses, on flat faces, and is fitted to no case, but wasn't built blind to any. Growth counted, self-limited or not, at any temperature that the paper tried, unless one foreign solid stayed favoured. The figures are rev-vdW-DF2's. Its new cases are too few for a pass. Of 6 processes that grew the metal, it grew it in 3, but all of those are just old cases with one more dose. In 6 that grew an oxide or a nitride, it grew no metal, but nothing else either. For 7 precursors, its temperatures of decomposition were a mean 219 K from the published ones (42% of the absolute temperature; +162 K with its sign), or 120 K (23%; +40 K) if their carbon can become graphite, against 85 K for guessing their median. Many of the published ones are only upper bounds, and one is disputed. On the old cases, which are no test of the changes, it grew the metal in 19 of the 24 that did (RPBE in 4, and rev-vdW-DF2 in 2 if every adsorbate crowds every other), and wrongly in 3 of the 11 that didn't. It was off by 78 K (16%; +58 K) in 18 lowest reported temperatures of growth, against 47 K for guessing, and by 267 K (50%; +255 K) in 8 of decomposition, or 126 K (24%; +37 K) with graphite, against 86 K. Temperatures outside 50 to 650 °C count as those ends, and without graphite 9 of the 15 precursors didn't decompose below 650 °C. Most of the processes that grew the metal burn the ligands of Ru, Rh or Ir, and none confirms the model's growth from a chloride, or of a silicide or an aluminide.", "Against the tabulated enthalpies of 26 whole reactions of 12 precursors (halides, carbonyls and RuO₄), for each molecule of precursor, the mean absolute error was 1.57 eV (47% of the mean size) in rev-vdW-DF2, 1.59 (47%) in r²SCAN+rVV10, 1.94 (57%) in optB88-vdW and 1.76 (52%) in RPBE. Every one was too far uphill in every method, so the methods' spread doesn't show this error. VASP repeated three of them in all but RPBE, and was a further 0.05 to 0.36 eV uphill (2% to 13% of the error). In rev-vdW-DF2, 93 differences between them of over 0.3 eV (5.1 on average) were 15% off, and 95% had the right sign. So rev-vdW-DF2 missed our pass mark (0.5 eV and 15%). For 3 that burn two precursors' ligands, the mean absolute error was 5.53 eV (8.9% of the mean size) in rev-vdW-DF2, 4.46 (7.1%) in r²SCAN+rVV10, 5.67 (9.1%) in optB88-vdW and 4.88 (7.8%) in RPBE. So rev-vdW-DF2 missed our pass mark (the same).", "Against 15 barriers of small molecules on Ru, Rh, Ir and NiAl, derived from measurements (three are those of functionals that match molecular beams, one of them RPBE), the mean absolute error was 0.41 eV (46% of the mean size) in rev-vdW-DF2, 0.50 (55%) in r²SCAN+rVV10, 0.35 (39%) in optB88-vdW and 0.16 (18%) in RPBE. On average rev-vdW-DF2 put the 7 from the gas 0.56 eV (77%) too low, the 5 splittings on the surface 0.29 eV (31%) too low and the 3 recombinations 0.28 eV (22%) too high. In rev-vdW-DF2, 29 differences between them of over 0.2 eV (0.87 on average) were 58% off, and 86% had the right sign. So rev-vdW-DF2 missed our pass mark (0.2 eV and 25%, with differences under 50% off and 85% right in sign). RPBE met it. Trends between faces are barely tested. No measured case had a halogen, a precursor or a large ligand, or was on Mo or a silicide.", "Against 9 binding energies of H, O and small molecules on Ru, Rh and Ir, derived from measurements, the mean absolute error was 0.33 eV (29% of the mean size) in rev-vdW-DF2, 0.49 (43%) in r²SCAN+rVV10, 0.33 (29%) in optB88-vdW and 0.29 (25%) in RPBE. In rev-vdW-DF2, all of them were too strong. RPBE's error is mostly that of NH₃ and two alkanes, which it binds too weakly or not at all. In rev-vdW-DF2, 7 differences between them of over 0.2 eV (0.61 on average) were 25% off, and 100% had the right sign. So rev-vdW-DF2 missed our pass mark (0.2 eV and 25%, with differences under 50% off and 85% right in sign). Trends between faces are barely tested. No measured case had a halogen, a precursor or a large ligand, or was on Mo or a compound."], "this_network": {"fragments": 53, "steps": {"with a saddle": 67, "with no saddle on their lowest proposed path": 4, "with an estimated top": 3, "dropped, since a fragment of theirs falls apart by itself": 1}, "layers": 10}, "how_steps_are_given": "Each functional's list is the reaction energy and the barrier (electronic, in eV), and log10 of the rate constant per second at 200, 300 and 400 °C. All are for the bare face, and count from reactants that lie apart, so crowding changes them. A rate is the constant times each reactant's coverage, and a landing's is for one site at its dose's pressure. The bonds and the prefactor are rev-vdW-DF2's, and the prefactor goes with the electronic barrier at 300 °C. The lists of fastest steps rank only scissions, chosen transfers and desorption, and not additions or most other reverse steps, which may be faster.", "cycle": {"simulation": "rev-vdW-DF2's at 150 °C", "outcome": "the cycles deposit an excess of the co-reactant's metal, off the film's composition, with solid Al4C3 favoured; the co-reactant by itself, from the clean face, goes on depositing its own metal", "its last cycle's balance for each Ti atom, to two figures, without traces but with side reactions, which an endless supply of gas can make huge": "200 Al(CH3CH(CH2)CH3)3(g) + 1.1 TiBr4(g) → 0.99 Al3Ti(s) + 190 Al(s) + 3.5 Al(CH3CH(CH2)CH3)2Br(g) + 0.29 Al(CH3CH(CH2)CH3)Br2(g) + 0.075 TiBr3(g) + 600 CH3C(CH2)CH3(g) + 300 H2(g)", "route": "One closed route along that cycle's net flows, for one unit of Al3Ti. Others run beside it, so its net reaction needn't be the balance.", "net": {"reaction": "7 Al(CH3CH(CH2)CH3)3(g) + TiBr4(g) → Al3Ti(s) + 4 Al(CH3CH(CH2)CH3)2Br(g) + 13 CH3C(CH2)CH3(g) + 13/2 H2(g)", "electronic energy, and free energy at 200, 300 and 400 °C with each gas at 1 bar, in eV": {"rev-vdW-DF2": [7.49, -5.39, -7.68, -9.99], "r²SCAN+rVV10": [8.57, -4.31, -6.6, -8.91], "optB88-vdW": [8.09, -4.79, -7.09, -9.39], "RPBE": [4.39, -8.49, -10.78, -13.09]}, "agreement": "The functionals agree on the sign at 300 °C, where they differ by up to 4.18 eV, or 52% of its mean size.", "by_other_methods": {"about": "Enthalpy at 298 K, partly from measurement. The gases and the solid's free atoms are in each method, in Gaussians, with rev-vdW-DF2's vibrations. The atoms condense by their elements' measured enthalpies of sublimation (CRC Handbook, 2000), and a compound forms from its elements in rev-vdW-DF2. It has no spin–orbit coupling, whose lowering of a heavy atom would put deposition further downhill. No rate or simulation uses it. Against the tabulated enthalpies of 12 reductions of gaseous halides and oxides by H₂, the mean absolute error was 0.46 eV (20% of the mean size) in ωB97M-V, 0.55 (23%) in ωB97M(2) and 0.35 (15%) in CCSD(T). So ωB97M-V missed our pass mark (0.5 eV and 15%). On the 26 reactions by which the slabs' methods were checked, the mean absolute error was 0.72 eV (21% of the mean size) in ωB97M-V, 0.85 (25%) in ωB97M(2) and 0.32 (9.4%) in CCSD(T). On the 3 that burn ligands, the mean absolute error was 1.68 eV (2.7% of the mean size) in ωB97M-V, 1.68 (2.7%) in ωB97M(2) and 0.32 (2.1%) in CCSD(T) (on the 1 that gave a value). No scored case had Rh or Ir.", "enthalpy_at_25_°C_eV": {"CCSD(T)": 6.02, "ωB97M-V": 6.17, "ωB97M(2)": 6.71}}}, "doses": [{"dose": "TiBr4", "sum": "TiBr4(g) + 3 Al* → 3 AlBr* + TiBr*", "steps": [{"step": "TiBr4(g) → TiBr4*", "rev-vdW-DF2": [-2.3, 0.0, 3.6, 3.6, 3.5], "r²SCAN+rVV10": [-2.47, 0.0, 3.6, 3.6, 3.5], "optB88-vdW": [-2.31, 0.0, 3.6, 3.6, 3.5], "RPBE": [-1.0, 0.0, 3.6, 3.6, 3.5]}, {"step": "TiBr4* + Al* → TiBr3* + AlBr*", "rev-vdW-DF2": [-0.03, 0.56, 7.3, 8.3, 9.1], "r²SCAN+rVV10": [-0.15, 0.61, 6.8, 7.9, 8.7], "optB88-vdW": [-0.04, 0.54, 7.5, 8.5, 9.2], "RPBE": [-0.26, 0.47, 8.2, 9.1, 9.7], "bonds_at_the_saddle": "Ti–Br 4.51 Å, Br–Al 3.06 Å", "log10_prefactor": 13.2}, {"step": "TiBr3* → TiBr2* + Br*", "note": "Its lowest proposed path had no saddle. Any further barrier is the height of a pose on that path over the lowest one.", "rev-vdW-DF2": [0.2, 0.27, 10.5, 11.1, 11.5], "r²SCAN+rVV10": [0.2, 0.26, 10.6, 11.2, 11.6], "optB88-vdW": [0.2, 0.26, 10.6, 11.2, 11.6], "RPBE": [0.09, 0.21, 11.2, 11.6, 12.0], "log10_prefactor": 13.5}, {"step": "TiBr2* → TiBr* + Br*", "rev-vdW-DF2": [0.6, 0.73, 4.7, 6.1, 7.0], "r²SCAN+rVV10": [0.54, 0.68, 5.3, 6.5, 7.4], "optB88-vdW": [0.59, 0.72, 4.8, 6.1, 7.1], "RPBE": [0.37, 0.55, 6.6, 7.6, 8.3], "bonds_at_the_saddle": "Ti–Br 3.49 Å", "log10_prefactor": 12.5}, {"step": "Al* + Br* → AlBr*", "times": "2", "rev-vdW-DF2": [-0.22, 0.39, 8.2, 9.0, 9.5], "r²SCAN+rVV10": [-0.28, 0.47, 7.4, 8.3, 8.9], "optB88-vdW": [-0.22, 0.39, 8.3, 9.0, 9.5], "RPBE": [-0.27, 0.39, 8.2, 9.0, 9.5], "bonds_at_the_saddle": "Al–Br 2.91 Å", "log10_prefactor": 12.4}]}, {"dose": "Al(CH3CH(CH2)CH3)3", "sum": "7 Al(CH3CH(CH2)CH3)3(g) + 3 AlBr* + TiBr* → Al3Ti(s) + 4 Al(CH3CH(CH2)CH3)2Br(g) + 3 Al* + 13 CH3C(CH2)CH3(g) + 13/2 H2(g)", "steps": [{"step": "Al(CH3CH(CH2)CH3)3(g) → Al(CH3CH(CH2)CH3)3*", "times": "7", "rev-vdW-DF2": [-1.11, 0.0, 4.8, 4.7, 4.7], "r²SCAN+rVV10": [-1.15, 0.0, 4.8, 4.7, 4.7], "optB88-vdW": [0.0, 4.8, 4.7, 4.7], "RPBE": [0.59, 0.59, -8.4, -7.1, -6.1]}, {"step": "Al(CH3CH(CH2)CH3)3* → Al(CH3CH(CH2)CH3)2* + CH3CH(CH2)CH3*", "times": "7", "rev-vdW-DF2": [-0.36, 0.05, 12.3, 12.4, 12.4], "r²SCAN+rVV10": [-0.34, 0.06, 12.2, 12.3, 12.3], "optB88-vdW": [-0.33, 0.07, 12.0, 12.2, 12.2], "RPBE": [-0.72, 0.08, 11.9, 12.0, 12.1], "bonds_at_the_saddle": "Al–C 2.59 Å", "log10_prefactor": 12.8}, {"step": "Al(CH3CH(CH2)CH3)2* → Al(CH3CH(CH2)CH3)* + CH3CH(CH2)CH3*", "times": "7", "note": "Its lowest proposed path had no saddle. Any further barrier is the height of a pose on that path over the lowest one.", "rev-vdW-DF2": [-0.01, 0.01, 12.7, 12.7, 12.8], "r²SCAN+rVV10": [0.01, 0.01, 12.9, 13.0, 13.0], "optB88-vdW": [0.02, 0.04, 12.4, 12.5, 12.6], "RPBE": [-0.1, 0.22, 10.4, 10.8, 11.2], "log10_prefactor": 12.8}, {"step": "Al(CH3CH(CH2)CH3)* → Al* + CH3CH(CH2)CH3*", "times": "3", "rev-vdW-DF2": [0.52, 1.08, 1.5, 3.5, 4.8], "r²SCAN+rVV10": [0.63, 1.25, -0.3, 1.9, 3.6], "optB88-vdW": [0.5, 1.1, 1.3, 3.3, 4.7], "RPBE": [0.52, 1.24, -0.2, 2.1, 3.7], "bonds_at_the_saddle": "Al–C 2.61 Å", "log10_prefactor": 13.0}, {"step": "CH3CH(CH2)CH3* → CH3C(CH2)CH3* + H*", "times": "13", "rev-vdW-DF2": [0.34, 1.0, 3.8, 5.4, 6.6], "r²SCAN+rVV10": [0.34, 1.04, 3.3, 5.0, 6.3], "optB88-vdW": [0.37, 0.99, 3.9, 5.5, 6.7], "RPBE": [0.5, 1.07, 3.0, 4.8, 6.0], "bonds_at_the_saddle": "C–H 1.97 Å", "log10_prefactor": 14.2}, {"step": "CH3C(CH2)CH3* → CH3C(CH2)CH3(g)", "times": "13", "rev-vdW-DF2": [0.53, 0.53, 10.8, 11.6, 12.1], "r²SCAN+rVV10": [0.56, 0.56, 10.5, 11.3, 11.9], "optB88-vdW": [0.58, 0.58, 10.3, 11.1, 11.8], "RPBE": [-0.11, 0.0, 13.0, 13.1, 13.1], "log10_prefactor": 16.2}, {"step": "AlBr* → Al* + Br*", "times": "3", "rev-vdW-DF2": [0.22, 0.61, 6.0, 7.2, 7.9], "r²SCAN+rVV10": [0.28, 0.75, 4.5, 5.9, 6.9], "optB88-vdW": [0.22, 0.61, 6.0, 7.2, 8.0], "RPBE": [0.27, 0.66, 5.5, 6.7, 7.6], "bonds_at_the_saddle": "Al–Br 2.91 Å", "log10_prefactor": 12.5}, {"step": "TiBr* → Ti* + Br*", "rev-vdW-DF2": [0.86, -0.3, 2.0, 3.5], "r²SCAN+rVV10": [0.97, -0.9, 1.4, 3.1], "optB88-vdW": [0.87, -0.4, 1.9, 3.5], "RPBE": [1.0, 1.31, -1.4, 1.1, 2.8], "bonds_at_the_saddle": "Ti–Br 4.88 Å", "log10_prefactor": 12.6}, {"step": "Al(CH3CH(CH2)CH3)* + Br* → Al(CH3CH(CH2)CH3)Br*", "times": "4", "rev-vdW-DF2": [-0.2, 0.0, 12.7, 12.6, 12.6], "r²SCAN+rVV10": [-0.19, 0.0, 12.4, 12.4, 12.3], "optB88-vdW": [-0.21, 0.0, 12.9, 12.8, 12.7], "RPBE": [-0.12, 0.06, 11.5, 11.6, 11.7], "bonds_at_the_saddle": "Al–Br 3.27 Å", "log10_prefactor": 12.6}, {"step": "Al(CH3CH(CH2)CH3)Br* + CH3CH(CH2)CH3* → Al(CH3CH(CH2)CH3)2Br*", "times": "4", "note": "Its lowest proposed path had no saddle. Any further barrier is the height of a pose on that path over the lowest one.", "rev-vdW-DF2": [0.28, 0.28, 8.7, 9.3, 9.8], "r²SCAN+rVV10": [0.18, 0.18, 9.7, 10.1, 10.5], "optB88-vdW": [0.28, 0.28, 8.7, 9.3, 9.8], "RPBE": [0.49, 0.5, 6.2, 7.1, 7.8], "log10_prefactor": 11.8}, {"step": "Al(CH3CH(CH2)CH3)2Br* → Al(CH3CH(CH2)CH3)2Br(g)", "times": "4", "rev-vdW-DF2": [1.41, 1.41, 4.6, 7.0, 8.7], "r²SCAN+rVV10": [1.53, 1.53, 3.3, 6.0, 7.9], "optB88-vdW": [1.44, 1.44, 4.3, 6.8, 8.6], "RPBE": [0.0, 0.0, 13.0, 13.1, 13.1], "log10_prefactor": 19.5}, {"step": "2 H* → H2*", "times": "13/2", "note": "Its top is the highest of several saddles.", "rev-vdW-DF2": [0.25, 0.7, 6.2, 7.6, 8.6], "r²SCAN+rVV10": [0.32, 0.78, 5.4, 7.0, 8.1], "optB88-vdW": [0.21, 0.68, 6.4, 7.8, 8.8], "RPBE": [-0.02, 0.54, 7.9, 9.1, 9.9], "bonds_at_the_saddle": "H–H 0.78 Å", "log10_prefactor": 13.8}, {"step": "H2* → H2(g)", "times": "13/2", "rev-vdW-DF2": [0.05, 0.05, 11.3, 11.2, 11.1], "r²SCAN+rVV10": [0.05, 0.05, 11.3, 11.2, 11.2], "optB88-vdW": [0.06, 0.06, 11.1, 11.1, 11.0], "RPBE": [-0.01, 0.0, 11.9, 11.8, 11.6], "log10_prefactor": 11.7}, {"step": "Ti* → Ti(s)", "reaction_energy_eV": {"rev-vdW-DF2": -0.8, "r²SCAN+rVV10": -0.58, "optB88-vdW": -0.79, "RPBE": -0.67}}, {"step": "1/3 Ti(s) + Al* → 1/3 Al3Ti(s)", "times": "3", "reaction_energy_eV": {"rev-vdW-DF2": -0.56, "r²SCAN+rVV10": -0.66, "optB88-vdW": -0.54, "RPBE": -0.55}}]}]}, "competing_reactions": {"fastest_steps_of_each_reactant_and_ligand": {"TiBr4*": [{"step": "TiBr4* → TiBr3* + Br*", "note": "Its lowest proposed path had no saddle. Any further barrier is the height of a pose on that path over the lowest one.", "rev-vdW-DF2": [0.18, 0.28, 10.8, 11.4, 11.9], "r²SCAN+rVV10": [0.13, 0.24, 11.2, 11.8, 12.2], "optB88-vdW": [0.18, 0.27, 10.9, 11.5, 11.9], "RPBE": [0.01, 0.21, 11.6, 12.1, 12.4], "log10_prefactor": 13.9}, {"step": "Al(CH3CH(CH2)CH3)3* + TiBr4* → Al(CH3CH(CH2)CH3)3Br* + TiBr3*", "rev-vdW-DF2": [0.19, 0.58, 7.3, 8.4, 9.2], "r²SCAN+rVV10": [0.18, 0.61, 7.0, 8.2, 9.0], "optB88-vdW": [0.07, 0.44, 8.9, 9.7, 10.3], "RPBE": [-0.23, 0.06, 12.9, 13.0, 13.1], "bonds_at_the_saddle": "Ti–Br 3.34 Å, Al–Br 2.87 Å", "log10_prefactor": 13.6}, {"step": "TiBr4* + Al* → TiBr3* + AlBr*", "values": "as above"}, {"step": "TiBr4* → TiBr4(g)", "rev-vdW-DF2": [2.3, 2.3, -6.4, -2.3, 0.5], "r²SCAN+rVV10": [2.47, 2.47, -8.2, -3.8, -0.7], "optB88-vdW": [2.31, 2.31, -6.5, -2.4, 0.5], "RPBE": [1.0, 1.0, 7.5, 9.1, 10.3], "log10_prefactor": 17.9}], "Al(CH3CH(CH2)CH3)3*": [{"step": "Al(CH3CH(CH2)CH3)3* → Al(CH3CH(CH2)CH3)2* + CH3CH(CH2)CH3*", "values": "as above"}, {"step": "Al(CH3CH(CH2)CH3)3* → Al(CH3CH(CH2)CH3)3(g)", "rev-vdW-DF2": [1.11, 1.11, 8.0, 9.9, 11.2], "r²SCAN+rVV10": [1.15, 1.15, 7.6, 9.6, 10.9], "optB88-vdW": [7.0, 9.1, 10.5], "RPBE": [-0.59, 0.0, 13.0, 13.1, 13.1], "log10_prefactor": 19.7}, {"step": "Al(CH3CH(CH2)CH3)3* + TiBr4* → Al(CH3CH(CH2)CH3)3Br* + TiBr3*", "values": "as above"}], "CH3CH(CH2)CH3*": [{"step": "CH3CH(CH2)CH3* → CH3C(CH2)CH3* + H*", "values": "as above"}]}, "the_precursor_alone": {"about": "One dose and purge of the precursor on the clean face at 400 °C, in rev-vdW-DF2's simulation.", "gases_given_off_less_taken_up_per_nm2": {"TiBr3(g)": 52, "TiBr4(g)": -48, "AlBr3(g)": 11, "AlBr(g)": 0.21}, "left_on_each_nm2": {"Br*": 3.3}, "one_of_its_routes": "1/12 Al3Ti(s) + TiBr4(g) → 1/4 AlBr3(g) + 13/12 TiBr3(g)", "steps": [{"step": "TiBr4(g) → TiBr4*", "values": "as above"}, {"step": "TiBr4* → TiBr3* + Br*", "values": "as above"}, {"step": "TiBr3* → TiBr3(g)", "times": "13/12", "rev-vdW-DF2": [2.74, 2.74, -10.7, -5.8, -2.3], "r²SCAN+rVV10": [2.78, 2.78, -11.1, -6.1, -2.6], "optB88-vdW": [2.71, 2.71, -10.3, -5.5, -2.1], "RPBE": [1.61, 1.61, 1.4, 4.2, 6.1], "log10_prefactor": 18.4}, {"step": "1/3 Al3Ti(s) → 1/3 Ti(s) + Al*", "times": "1/4", "reaction_energy_eV": {"rev-vdW-DF2": 0.56, "r²SCAN+rVV10": 0.66, "optB88-vdW": 0.54, "RPBE": 0.55}}, {"step": "Ti(s) → Ti*", "times": "1/12", "reaction_energy_eV": {"rev-vdW-DF2": 0.8, "r²SCAN+rVV10": 0.58, "optB88-vdW": 0.79, "RPBE": 0.67}}, {"step": "Al* + Br* → AlBr*", "times": "1/4", "values": "as above"}, {"step": "AlBr* + Br* → AlBr2*", "times": "1/4", "rev-vdW-DF2": [-0.33, 0.0, 12.4, 12.4, 12.4], "r²SCAN+rVV10": [-0.33, 0.02, 12.1, 12.1, 12.2], "optB88-vdW": [-0.32, 0.0, 12.4, 12.4, 12.4], "RPBE": [-0.24, 0.06, 11.7, 11.8, 11.9], "bonds_at_the_saddle": "Al–Br 3.17 Å", "log10_prefactor": 12.4}, {"step": "AlBr2* + Br* → AlBr3*", "times": "1/4", "rev-vdW-DF2": [-0.06, 0.03, 11.8, 11.9, 11.9], "r²SCAN+rVV10": [-0.07, 0.05, 11.7, 11.8, 11.8], "optB88-vdW": [-0.08, 0.03, 11.8, 11.9, 11.9], "RPBE": [0.01, 0.13, 10.8, 11.1, 11.2], "bonds_at_the_saddle": "Al–Br 3.06 Å", "log10_prefactor": 12.2}, {"step": "AlBr3* → AlBr3(g)", "times": "1/4", "rev-vdW-DF2": [2.2, 2.2, -5.9, -2.0, 0.7], "r²SCAN+rVV10": [2.27, 2.27, -6.6, -2.6, 0.2], "optB88-vdW": [2.18, 2.18, -5.7, -1.9, 0.8], "RPBE": [1.28, 1.28, 3.9, 6.1, 7.6], "log10_prefactor": 17.3}, {"step": "Ti* + Br* → TiBr*", "times": "1/12", "rev-vdW-DF2": [-0.86, 8.8, 9.4, 9.9], "r²SCAN+rVV10": [-0.97, 0.3, 9.3, 9.9, 10.2], "optB88-vdW": [-0.87, 0.36, 8.7, 9.4, 9.8], "RPBE": [-1.0, 0.31, 9.2, 9.7, 10.1], "bonds_at_the_saddle": "Ti–Br 4.88 Å", "log10_prefactor": 12.5}, {"step": "TiBr* + Br* → TiBr2*", "times": "1/12", "rev-vdW-DF2": [-0.6, 0.13, 11.1, 11.3, 11.5], "r²SCAN+rVV10": [-0.54, 0.14, 11.0, 11.2, 11.4], "optB88-vdW": [-0.59, 0.12, 11.1, 11.3, 11.5], "RPBE": [-0.37, 0.18, 10.5, 10.8, 11.1], "bonds_at_the_saddle": "Ti–Br 3.49 Å", "log10_prefactor": 12.4}, {"step": "TiBr2* + Br* → TiBr3*", "times": "1/12", "note": "Its lowest proposed path had no saddle. Any further barrier is the height of a pose on that path over the lowest one.", "rev-vdW-DF2": [-0.2, 0.07, 12.3, 12.5, 12.7], "r²SCAN+rVV10": [-0.2, 0.06, 12.5, 12.6, 12.8], "optB88-vdW": [-0.2, 0.06, 12.4, 12.6, 12.7], "RPBE": [-0.09, 0.12, 11.7, 12.1, 12.3], "log10_prefactor": 13.1}]}, "by_thermodynamics": {"about": "Each reactant's most favourable overall reaction by itself or with the film, whatever its rate, among the calculated solids and this network's gases, by rev-vdW-DF2's free energy at 300 °C.", "TiBr4": "none", "Al(CH3CH(CH2)CH3)3": {"reaction": "12 Al3Ti(s) + Al(CH3CH(CH2)CH3)3(g) → 12 TiC(s) + 37 Al(s) + 27/2 H2(g)", "electronic energy, and free energy at 200, 300 and 400 °C with each gas at 1 bar, in eV": {"rev-vdW-DF2": [0.99, -9.72, -11.3, -12.9], "r²SCAN+rVV10": [1.78, -8.93, -10.51, -12.11], "optB88-vdW": [0.88, -9.83, -11.41, -13.01], "RPBE": [5.29, -5.42, -7.0, -8.6]}, "agreement": "The functionals agree on the sign at 300 °C, where they differ by up to 4.41 eV, or 44% of its mean size."}}, "decomposition_in_the_gas": {"method": "Single points in Gaussian bases in our DFT code, on PBE0-D3(BJ) structures, for the single steps that a search with the learned potential OrbMol-v2 found likeliest. Saddles have transition-state theory's rates, and bonds that break without one a ceiling, from rejoining at every collision. The rates are for 10 Pa of the vapour in 100 Pa of N2, and are forward ones alone, so less is lost where the products rejoin. Surfaces, chains and routes of several steps aren't counted, and can be far faster. Against 5 measured rates of silanes' and aluminium alkyls' eliminations at high pressure, the rates were off by a mean factor of 18.1 in ωB97M-V, 19.8 in PBE0-D3(BJ) and 86.0 in r²SCAN-D4. As free-energy barriers, in ωB97M-V, 8 differences between them of over 0.2 eV (0.68 on average) were 29% off, and 100% had the right sign. So ωB97M-V missed our pass mark (tenfold, with differences under 50% off and 85% right in sign). No transition metal's rate was checked, nor the slowing at low pressure. These rates aren't in the simulation.", "TiBr4": {"fastest_at_400_°C": "TiBr4 → TiBr3 + Br", "doubts": ["Some of these results are doubtful; see the notes after them."], "log10 of a ceiling on the calculated channels' forward rate per second at 200, 300 and 400 °C": {"ωB97M-V": [-13.8, -9.1, -5.9], "PBE0-D3(BJ)": [-16.9, -11.6, -7.9], "r²SCAN-D4": [-20.5, -14.4, -10.3], "ωB97M(2)": [-18.9, -13.2, -9.3], "CCSD(T)": [-18.2, -12.6, -8.8]}, "notes_on_the_results": {"doubts": ["ωB97M-V's energy of TiBr4 → TiBr3 + Br is 44 kJ/mol below CCSD(T)'s 334 (both electronic), so the main value is unsure."]}}, "Al(CH3CH(CH2)CH3)3": {"fastest_at_400_°C": "Al(CH3CH(CH2)CH3)3 → AlH(CH3CH(CH2)CH3)2 + CH3C(CH2)CH3", "doubts": ["Some of these results are doubtful; see the notes after them."], "log10 of the calculated channels' forward rate per second at 200, 300 and 400 °C": {"ωB97M-V": [1.4, 3.6, 5.1], "PBE0-D3(BJ)": [2.2, 4.3, 5.7], "r²SCAN-D4": [3.6, 5.4, 6.4], "ωB97M(2)": [1.1, 3.3, 4.9], "CCSD(T)": [1.1, 3.3, 4.9]}, "notes_on_the_results": {"doubts": ["This molecule is one of the check's. At 140 °C and high pressure, ωB97M-V's rate for single molecules is 280 times too fast."]}}}}, "simulated_growth": {"about": "Simulated every 25 °C. Growth is the metal's atoms a nm² in the last cycle, and counts from 0.15. It's unlimited, as in chemical vapour deposition, if it's over 30 or if a dose of the precursor by itself still deposits over a quarter as much after 200 to 1,900 s of it, on the shared steps, which lack any traps or routes that this cycle's add. That deposit may then still be changing, by tenfold or more. What one reactant deposits otherwise is named at about that share, and etching is a net loss of the metal. Such rates assume an endless supply of gas. Self-limited growth needn't be saturated, since the cycle may clear the residues that stop a reactant by itself. A window is where growth is self-limited, the metal's share of the deposit is within 9 at.% of the film's, the precursor doesn't go on depositing with its residues, and no foreign solid is named. One is named only if it's favoured at the end of every dose (in unlimited growth, of the precursor's), among the elements and the incomplete set of compounds, nearly all binary, that were calculated. The face also has to hold over one atom a nm² of each of its foreign elements, even if only in whole ligands, so a solid may be favoured within a window too. Of several, the one that gains most for each of its atoms is named, though another may be more stable. Where the cycles swing, and no solid passes that test in all of them, one that passes it in over half of them is named. All four functionals put every checked deposition from a halide, a carbonyl or RuO4 too far uphill, by about half of its enthalpy's mean size, so a lack of growth, or etching, may be false even where they agree.", "doubt": "TiBr3 leaves as fast as its vapour pressure in the model allows at 175 to 200 °C in rev-vdW-DF2; 200 to 275 °C in r²SCAN+rVV10; 200 to 275 °C in optB88-vdW. That rate is an upper bound, and the pressure can be several powers of ten off, so any etching, onset or end of growth there is unsure. Up to 400 °C the film is etched as TiBr3 in only some functionals (175 to 400 °C in RPBE), so that may be their error. At 175 °C that gas's vapour pressure is about 1e-5 Pa in rev-vdW-DF2, 1e-6 Pa in r²SCAN+rVV10, 1e-6 Pa in optB88-vdW and 1e11 Pa in RPBE. Whether the film grows up to 400 °C in rev-vdW-DF2 is reversed if a metal atom can join or leave the film with one halogen, as at a kink. In rev-vdW-DF2 at 275 to 400 °C a dose converts or removes nearly all of the main solid in the one layer within reach, so with a deeper reach it might go on. Whether rev-vdW-DF2 has a window rests on which adsorbates are assumed to crowd each other.", "rev-vdW-DF2": {"outcomes": {"50 to 75 °C": "no growth of Al3Ti", "100 °C": "no growth of Al3Ti; the co-reactant by itself, from the clean face, goes on depositing its own metal", "125 °C": "the cycles deposit an excess of the co-reactant's metal, with solid Al4C3 favoured; the co-reactant by itself, from the clean face, goes on depositing its own metal", "150 to 175 °C": "the cycles deposit an excess of the co-reactant's metal, off the film's composition, with solid Al4C3 favoured; the co-reactant by itself, from the clean face, goes on depositing its own metal", "200 to 250 °C": "the cycles deposit an excess of the co-reactant's metal, off the film's composition; the co-reactant by itself, from the clean face, goes on depositing its own metal", "275 to 375 °C": "the cycles deposit an excess of the co-reactant's metal, off the film's composition; a dose converts or removes nearly all of the main solid within reach, so the amounts may depend on that assumed depth; the co-reactant by itself, from the clean face, goes on depositing its own metal", "400 to 650 °C": "the cycles deposit an excess of the co-reactant's metal; a dose converts or removes nearly all of the main solid within reach, so the amounts may depend on that assumed depth; the co-reactant by itself, from the clean face, goes on depositing its own metal"}, "°C": [100, 150, 200, 250, 300, 350, 400], "Ti in a cycle": [0.018, 0.31, 2.1, 3.5, 3.8, 3.5, 0], "Al in a cycle": [-0.0088, 61, 660, 4600, 18000, 48000, 100000], "Ti from the precursor alone": [0, 0, 0, "etches all within reach", "etches all within reach", "etches all within reach", "etches all within reach"], "atoms from Al(CH3CH(CH2)CH3)3 alone, in one dose after a long exposure of the clean face": [1.0, 46, 700, 4500, 18000, 48000, 100000], "still_changing_in_the_last_cycle": "100 °C", "at_100_°C_where_the_cycles_give_no_growth": {"left_on_each_nm2": {"Al*": 7.3, "TiBr*": 4.6, "Al(CH3CH(CH2)CH3)*": 3.2, "TiBr2*": 0.42}}}, "r²SCAN+rVV10": {"outcomes": {"50 °C": "no growth of Al3Ti, with solid TiH2 favoured", "75 to 125 °C": "no growth of Al3Ti", "150 to 175 °C": "growth, off the film's composition, with solid Al4C3 favoured; the co-reactant by itself, from the clean face, goes on depositing its own metal", "200 to 250 °C": "the cycles deposit an excess of the co-reactant's metal, off the film's composition; the co-reactant by itself, from the clean face, goes on depositing its own metal", "275 to 325 °C": "the cycles deposit an excess of the co-reactant's metal, off the film's composition; a dose converts or removes nearly all of the main solid within reach, so the amounts may depend on that assumed depth; the co-reactant by itself, from the clean face, goes on depositing its own metal", "350 °C": "the cycles deposit an excess of the co-reactant's metal; a dose converts or removes nearly all of the main solid within reach, so the amounts may depend on that assumed depth; the co-reactant by itself, from the clean face, goes on depositing its own metal", "375 °C": "the cycles deposit an excess of the co-reactant's metal; the co-reactant by itself, from the clean face, goes on depositing its own metal", "400 to 650 °C": "the cycles deposit an excess of the co-reactant's metal; a dose converts or removes nearly all of the main solid within reach, so the amounts may depend on that assumed depth; the co-reactant by itself, from the clean face, goes on depositing its own metal"}, "°C": [100, 150, 200, 250, 300, 350, 400], "Ti in a cycle": [0, 0.28, 3.0, 4.2, 0.81, 0, 0], "Al in a cycle": [0, 1.6, 80, 670, 2200, 9600, 27000], "Ti from the precursor alone": [0, 0, -0.021, "etches all within reach", "etches all within reach", "etches all within reach", "etches all within reach"], "atoms from Al(CH3CH(CH2)CH3)3 alone, in one dose after a long exposure of the clean face": [0, 0.48, 16, 250, 2000, 9600, 27000], "at_125_°C_where_the_cycles_give_no_growth": {"left_on_each_nm2": {"TiBr*": 5.1, "Al(CH3CH(CH2)CH3)*": 3.2, "Al*": 0.24, "TiBr2*": 0.1}, "most_limiting_step": "TiBr* → Ti* + Br*, in the dose and purge of Al(CH3CH(CH2)CH3)3. Made ten times faster both ways, it raises the growth a few cycles later from 0.037 to 0.22, the most of 16 tried that pile up no residue. Over the last 20 of 200 more cycles the mean growth is 0.24 with that haste, and 0.037 without. It makes a bare adatom, which real growth may not need."}}, "optB88-vdW": {"outcomes": {"50 to 75 °C": "no growth of Al3Ti", "100 °C": "no growth of Al3Ti; the co-reactant by itself, from the clean face, goes on depositing its own metal", "125 °C": "the cycles deposit an excess of the co-reactant's metal, with solid Al4C3 favoured; the co-reactant by itself, from the clean face, goes on depositing its own metal", "150 to 175 °C": "the cycles deposit an excess of the co-reactant's metal, off the film's composition, with solid Al4C3 favoured; the co-reactant by itself, from the clean face, goes on depositing its own metal", "200 to 250 °C": "the cycles deposit an excess of the co-reactant's metal, off the film's composition; the co-reactant by itself, from the clean face, goes on depositing its own metal", "275 to 350 °C": "the cycles deposit an excess of the co-reactant's metal, off the film's composition; a dose converts or removes nearly all of the main solid within reach, so the amounts may depend on that assumed depth; the co-reactant by itself, from the clean face, goes on depositing its own metal", "375 to 650 °C": "the cycles deposit an excess of the co-reactant's metal; a dose converts or removes nearly all of the main solid within reach, so the amounts may depend on that assumed depth; the co-reactant by itself, from the clean face, goes on depositing its own metal"}, "°C": [100, 150, 200, 250, 300, 350, 400], "Ti in a cycle": [0.013, 2.6, 4.0, 2.9, 0.3, 0], "Al in a cycle": [-0.016, 80, 1000, 6200, 23000, 70000, 150000], "Ti from the precursor alone": [0, 0, 0, "etches all within reach", "etches all within reach", "etches all within reach", "etches all within reach"], "atoms from Al(CH3CH(CH2)CH3)3 alone, in one dose after a long exposure of the clean face": [0.57, 28, 570, 5000, 23000, 70000, 150000], "still_changing_in_the_last_cycle": "75 °C", "at_100_°C_where_the_cycles_give_no_growth": {"left_on_each_nm2": {"Al*": 13, "TiBr*": 4.8, "Al(CH3CH(CH2)CH3)*": 3.2, "TiBr2*": 0.3}, "most_limiting_step": "TiBr* → Ti* + Br*, in the dose and purge of Al(CH3CH(CH2)CH3)3. Made ten times faster both ways, it raises the growth a few cycles later from 0.013 to 0.098, the most of 12 tried that pile up no residue. Over the last 20 of 200 more cycles the mean growth is 0.08 with that haste, and 0.014 without. It makes a bare adatom, which real growth may not need."}}, "RPBE": {"outcomes": {"50 to 150 °C": "no growth of Al3Ti", "175 to 200 °C": "etching", "225 to 650 °C": "etching; a dose converts or removes nearly all of the main solid within reach, so the amounts may depend on that assumed depth"}, "°C": [100, 150, 200, 250, 300, 350, 400], "Ti in a cycle": [0, -0.079, -1.1, -3.8, -3.8, -3.8, -3.8], "Al in a cycle": [-0.055, -0.24, -3.1, -11, -11, -11, -11], "Ti from the precursor alone": [0, "etches all within reach", "etches all within reach", "etches all within reach", "etches all within reach", "etches all within reach", "etches all within reach"], "still_changing_in_the_last_cycle": "75 °C", "where_the_film_loses_almost_only_Al,_which_can't_last": "50 and 100 °C", "at_150_°C_where_the_cycles_give_no_growth": {"left_on_each_nm2": {"TiBr2*": 0.059, "TiBr*": 0.059}}}, "rev-vdW-DF2, if every adsorbate crowds every other": {"50 to 100 °C": "no growth of Al3Ti", "150 to 200 °C": "growth; the co-reactant by itself, from the clean face, goes on depositing its own metal", "225 °C": "growth, off the film's composition; the co-reactant by itself, from the clean face, goes on depositing its own metal", "250 to 275 °C": "the cycles deposit an excess of the co-reactant's metal, off the film's composition; the co-reactant by itself, from the clean face, goes on depositing its own metal", "300 to 375 °C": "the cycles deposit an excess of the co-reactant's metal, off the film's composition; a dose converts or removes nearly all of the main solid within reach, so the amounts may depend on that assumed depth; the co-reactant by itself, from the clean face, goes on depositing its own metal", "400 °C": "the cycles deposit an excess of the co-reactant's metal; a dose converts or removes nearly all of the main solid within reach, so the amounts may depend on that assumed depth; the co-reactant by itself, from the clean face, goes on depositing its own metal", "425 to 450 °C": "the cycles deposit an excess of the co-reactant's metal; the co-reactant by itself, from the clean face, goes on depositing its own metal", "475 to 500 °C": "etching; a dose converts or removes nearly all of the main solid within reach, so the amounts may depend on that assumed depth; the co-reactant by itself, from the clean face, goes on depositing its own metal", "525 to 650 °C": "the cycles deposit an excess of the co-reactant's metal; a dose converts or removes nearly all of the main solid within reach, so the amounts may depend on that assumed depth; the co-reactant by itself, from the clean face, goes on depositing its own metal"}, "rev-vdW-DF2, if a metal atom can join or leave the film with one halogen, as at a kink": {"50 to 75 °C": "self-limited growth, off the film's composition, with solid TiH2 favoured", "100 °C": "self-limited growth, off the film's composition; a dose converts or removes nearly all of the main solid within reach, so the amounts may depend on that assumed depth", "125 °C": "growth; a dose converts or removes nearly all of the main solid within reach, so the amounts may depend on that assumed depth; the co-reactant by itself, from the clean face, goes on depositing its own metal", "150 °C": "growth, off the film's composition; a dose converts or removes nearly all of the main solid within reach, so the amounts may depend on that assumed depth; the co-reactant by itself, from the clean face, goes on depositing its own metal", "175 to 375 °C": "the cycles deposit an excess of the co-reactant's metal, off the film's composition; a dose converts or removes nearly all of the main solid within reach, so the amounts may depend on that assumed depth; the co-reactant by itself, from the clean face, goes on depositing its own metal", "400 to 650 °C": "the cycles deposit an excess of the co-reactant's metal; a dose converts or removes nearly all of the main solid within reach, so the amounts may depend on that assumed depth; the co-reactant by itself, from the clean face, goes on depositing its own metal"}}, "one_simulated_cycle": {"about": "Cycle 14 of rev-vdW-DF2's simulation at 150 °C, on each nm². Only the largest amounts are given.", "doses": [{"dose": "TiBr4", "gases_given_off_less_taken_up": {"TiBr4(g)": -0.44, "Al(CH3CH(CH2)CH3)Br2(g)": 0.09, "TiBr3(g)": 0.023}, "left_after_its_purge": {"Al*": 7.8, "TiBr2*": 2.9, "Al(CH3CH(CH2)CH3)*": 2.2, "TiBr*": 0.89, "AlBr*": 0.3, "AlBr2*": 0.21}, "change_in_solids": {"Al(s)": -0.52, "Al3Ti(s)": 0.14}}, {"dose": "Al(CH3CH(CH2)CH3)3", "gases_given_off_less_taken_up": {"CH3C(CH2)CH3(g)": 180, "H2(g)": 93, "Al(CH3CH(CH2)CH3)3(g)": -62, "Al(CH3CH(CH2)CH3)2Br(g)": 0.73, "TiBr4(g)": 0.11}, "left_after_its_purge": {"Al*": 7.8, "Al(CH3CH(CH2)CH3)*": 3.0, "TiBr2*": 2.8, "TiBr*": 0.69}, "change_in_solids": {"Al(s)": 61, "Al3Ti(s)": 0.17}}]}, "simulated_window_up_to_400_°C": {"rev-vdW-DF2": "none", "r²SCAN+rVV10": "none", "optB88-vdW": "none", "RPBE": "none", "agreement": "No functional has one.", "rev-vdW-DF2, if every adsorbate crowds every other": "125 °C", "rev-vdW-DF2, if a metal atom can join or leave the film with one halogen, as at a kink": "none"}}